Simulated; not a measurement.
{"formula": "FeNi8B2", "space_group": "C2/m", "property": "altermagnetism and spin splitting", "method": {"name": "r²SCAN", "program": "dft", "known_error": "Its classing of a given order agreed with a second analysis for all 137 antiferromagnets in our tests, so it is as sure as the calculated order and structure."}, "notes": ["The remaining notes are on the crystal's structure and ground state.", "r²SCAN puts the magnetic metals Cr, Fe and Co too low in energy beside many of their compounds, so one that has been made can seem unstable, most of all where that element is among its competing phases.", "r²SCAN can give a metal moments that are too large, or that the real one lacks, and can choose the wrong order."], "values": {"is_altermagnet": false, "largest_spin_moment_within_a_sphere_μB": 3.17}, "structure": {"cell": {"a": 6.287, "b": 9.275, "c": 3.862, "beta": 104.67}, "sites": [["Fe", "2a", 0, 0, 0], ["Ni", "4g", 0, 0.2517, 0], ["Ni", "4i", 0.3918, 0, 0.2003], ["Ni", "8j", 0.1987, 0.1299, 0.5844], ["B", "4h", 0, 0.3162, 0.5]], "relaxed_in": "r²SCAN", "starting_structure": "a calculated one from the Alexandria database"}, "ground_state": {"method": "r²SCAN", "program": "dft", "energy_above_hull_meV_per_atom": 106, "magnetic_order": "antiferromagnetic"}, "notes_on_the_results": {"notes": ["In the calculated order, spins are parallel out to 3.86 Å, and opposed in all of the Fe–Fe pairs at 5.60 Å and in none at 6.29 Å. The real crystal's pattern can be another.", "It isn't an altermagnet, since a translation takes one spin's atoms to the other's, which makes the two spins' bands the same at every k-point. None of the orders that were searched is one."]}}